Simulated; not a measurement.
{"formula": "KAuThTe3", "space_group": "Cmcm", "property": "Bader charges", "method": {"name": "r²SCAN+rVV10, with Bader's analysis of the density", "program": "our DFT code", "known_error": "In our tests on over 100 crystals, our DFT code's and VASP's mean charges of an element differed by 0.01 e in the median, and by about 0.3 e at most, in perchlorates, where our DFT code's match a calculation with all the electrons."}, "notes": ["Sites are numbered by element in the order of the structure's list, and are given only where an element's atoms differ by 0.05 e or more.", "A Bader charge is not an oxidation state: in a salt it's usually smaller, and in an alloy it also counts how the atoms share the space.", "Our own script averages the atoms' charges, and gives any maximum of the density on a bond between two like atoms of a non-metal or metalloid to those atoms.", "The values leave out spin–orbit coupling.", "The remaining notes are on the crystal's structure and ground state.", "The gap in r²SCAN+rVV10 is typically 20 to 30% too narrow, by our tests.", "With spin–orbit coupling a gap in r²SCAN+rVV10 is usually too narrow, so it needn't be nearer the real one than the gap without."], "structure": {"cell": {"a": 4.441, "b": 15.489, "c": 11.51}, "sites": [["K", "4c", 0, 0.2434, 0.25], ["Au", "4c", 0, 0.5321, 0.25], ["Th", "4a", 0, 0, 0], ["Te", "4c", 0, 0.9201, 0.25], ["Te", "8f", 0, 0.3625, 0.5561]], "relaxed_in": "r²SCAN+rVV10", "starting_structure": "a calculated one from the Alexandria database"}, "values": {"mean_charges_e": {"K": 0.81, "Au": -0.44, "Th": 2.04, "Te": -0.8}, "charges_of_unlike_sites_e": {"Te1": -0.7, "Te2": -0.86}, "mean_basin_volumes_Å3": {"K": 21.9, "Au": 26.6, "Th": 23.1, "Te": 42.1}}, "ground_state": {"method": "r²SCAN+rVV10", "program": "our DFT code", "energy_above_hull_meV_per_atom": 0, "magnetic_order": "none"}, "run_times": {"this_property": ["Our DFT code, r²SCAN+rVV10 single point with Bader charges (12 atoms, 120 k-points): 49 s on 4 vCPUs (Intel Xeon)."]}}